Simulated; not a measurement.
{"formula": "Y3NbO7", "space_group": "C222_1", "property": "dielectric response", "method": {"name": "r²SCAN perturbation theory, at 0 K", "program": "dft", "known_error": "In our tests against measurements, in r²SCAN, electronic permittivities under 5, in transition metals' compounds, were typically 10% off (4 crystals), and static ones from 20 to 40 were 16% off (20, mostly measured at room temperature)."}, "notes": ["The indices and the reflectance, at normal incidence, hold well below the gap and above the vibrations, and the polarisability is by Clausius and Mossotti's relation. A single permittivity is a mean over directions, and the single index and the reflectance follow from the mean electronic permittivity. The principal indices are listed lowest first, and the birefringence is their spread.", "Tensors have x along a and y in the plane of a and b, and a Born tensor is that of the atom at its site's listed position, with a row for each direction of the field. An element's sites are numbered in the structure's order.", "The listed frequencies are harmonic, at Γ and transverse, with each degenerate set given once. Stability away from Γ wasn't calculated.", "The static permittivity is for a cell that keeps its shape, so it leaves out any part from a piezoelectric strain.", "The remaining notes are on the crystal's structure and ground state.", "In a wide-gap oxide of Ti, V, Nb, Ta, Mo or W, the gap in r²SCAN is typically 0 to 15% below the measured edge of absorption, by our tests."], "caution": "Some of these results are doubtful; see the notes after them.", "structure": {"cell": {"a": 7.514, "b": 10.486, "c": 7.428}, "sites": [["Y", "4a", 0.0353, 0, 0], ["Y", "8c", 0.2322, 0.2681, 0.759], ["Nb", "4a", 0.5024, 0, 0], ["O", "4b", 0, 0.1289, 0.25], ["O", "4b", 0, 0.5691, 0.25], ["O", "4b", 0, 0.8604, 0.25], ["O", "8c", 0.1787, 0.372, 0.0447], ["O", "8c", 0.2057, 0.3769, 0.4767]], "relaxed_in": "r²SCAN", "starting_structure": "a calculated one from the Alexandria database"}, "values": {"static_permittivity": 27.2, "electronic_permittivity": 4.37, "ionic_permittivity": 22.9, "refractive_index": 2.09, "principal_refractive_indices": [2.063, 2.104, 2.105], "birefringence": 0.042, "reflectance_below_the_gap": 0.125, "electronic_polarisability_Å3_per_formula_unit": 18.5, "static_permittivity_tensor": [[25.3, 0, 0], [0, 24.0, 0], [0, 0, 32.4]], "electronic_permittivity_tensor": [[4.43, 0, 0], [0, 4.43, 0], [0, 0, 4.26]], "born_charges_e": [{"site": "Y1", "mean": 3.76, "tensor": [[3.82, 0, 0], [0, 3.43, 0], [0, 0.02, 4.04]]}, {"site": "Y2", "mean": 4.0, "tensor": [[3.88, -0.21, -0.23], [0.08, 4.41, 0.02], [-0.09, -0.09, 3.72]]}, {"site": "Nb", "mean": 6.85, "tensor": [[7.01, 0, 0], [0, 6.67, 0.39], [0, 1.25, 6.86]]}, {"site": "O1", "mean": -2.57, "tensor": [[-2.84, 0, 0.16], [0, -2.43, 0], [0.19, 0, -2.45]]}, {"site": "O2", "mean": -2.83, "tensor": [[-1.59, 0, 0.04], [0, -2.05, 0], [0.04, 0, -4.86]]}, {"site": "O3", "mean": -2.62, "tensor": [[-2.88, 0, 0.22], [0, -2.74, 0], [0.15, 0, -2.26]]}, {"site": "O4", "mean": -2.62, "tensor": [[-2.65, 1.45, -0.29], [1.38, -3.02, 0.3], [-0.37, 0.39, -2.19]]}, {"site": "O5", "mean": -2.67, "tensor": [[-2.99, 0.93, 0.1], [0.88, -2.83, -0.12], [0.3, -0.32, -2.2]]}], "infrared_active_frequencies_cm-1": [85, 94, 105, 112, 131, 132, 144, 150, 166, 176, 192, 201, 205, 219, 222, 237, 237, 245, 253, 256, 280, 281, 297, 300, 305, 306, 321, 352, 356, 360, 373, 389, 397, 404, 423, 443, 450, 472, 477, 478, 505, 510, 567, 599, 641, 647, 655, 697, 861], "permittivity_that_each_adds": [0.02, 2.69, 0.03, 0.06, 0.48, 1.09, 0.92, 2.51, 0.02, 0.01, 0.02, 1.68, 1.51, 0.04, 0.01, 0.66, 0.86, 0.03, 2.89, 0.01, 1.12, 0.0, 0.46, 0.18, 0.04, 1.7, 0.04, 0.43, 1.67, 0.08, 0.0, 0.03, 0.01, 0.08, 0.43, 0.04, 0.13, 0.09, 0.18, 0.01, 0.14, 0.01, 0.03, 0.05, 0.13, 0.16, 0.06, 0.0, 0.0], "other_optical_frequencies_cm-1": [104, 123, 175, 184, 233, 276, 309, 329, 338, 419, 441, 531, 542, 774], "highest_polar_longitudinal_frequency_cm-1": 863}, "ground_state": {"method": "r²SCAN", "program": "dft", "energy_above_hull_meV_per_atom": 7, "magnetic_order": "none"}, "notes_on_the_results": {"notes": ["The k-mesh may be coarse for the vibrations. It wasn't refined further, since a small error in their forces would change the static permittivity by under 4%.", "Of the 22.9 that the ions add to the mean permittivity, 2.89 comes from the vibration at 253 cm⁻¹ (kinetic energy 77% O and 20% Y), 2.69 from that at 94 cm⁻¹ (66% Nb, 19% Y and 15% O) and 2.51 from that at 150 cm⁻¹ (77% Y and 18% O). The polar vibrations' mean frequency, weighted by what each adds and taken over inverse squares, is 171 cm⁻¹.", "The lowest optical vibration's kinetic energy is 50% Y and 46% O, and the highest one's 99% O."]}, "run_times": {"this_property": ["r²SCAN DFPT Γ-point phonons, permittivity and Born charges with their ground state (22 atoms, 36 k-points, further k-points of its own for the field's response): 81 s on 16 vCPUs (AMD EPYC)."]}}